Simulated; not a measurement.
{"formula": "Sr5Ga6O14", "space_group": "P2_1/c", "property": "vacancy", "of": {"defect": "O vacancy", "site": ["O", "4e", 0.228, 0.5819, 0.6515], "charge": 0}, "method": {"name": "r²SCAN supercell, relaxed in a fixed cell", "program": "dft", "known_error": "In 25 pure metals the vacancy's energy was 0.3 eV from the measured one on average and up to 1.1 eV off, and O's in twelve oxides 0.8 eV and up to 1.9; no alloy or metallic compound was checked, and of magnetic compounds only two oxides, whose O vacancies were 0.3 and 0.9 eV too high."}, "notes": ["It is in a supercell of 100 atoms that repeats every 11.6 Å.", "In the compound the chemical potential of O is at most its element's, and wherever it is lower, the vacancy costs less by as much.", "Only the neutral defect was calculated, though in a crystal with a gap a charged one may cost less.", "An element's sites are numbered in the order in which the structure lists them.", "The remaining notes are on the crystal's structure and ground state.", "The measured crystal that matches it was made under high pressure, and may be only metastable at normal pressure.", "The gap in r²SCAN is typically 20 to 30% too narrow, by our tests."], "structure": {"cell": {"a": 8.156, "b": 8.191, "c": 10.894, "beta": 92.33}, "sites": [["Sr", "2a", 0, 0, 0], ["Sr", "4e", 0.1593, 0.09, 0.469], ["Sr", "4e", 0.4083, 0.7477, 0.0026], ["Ga", "4e", 0.1043, 0.7287, 0.7394], ["Ga", "4e", 0.2688, 0.0862, 0.753], ["Ga", "4e", 0.3867, 0.0598, 0.2122], ["O", "4e", 0.1015, 0.1816, 0.8377], ["O", "4e", 0.1058, 0.7208, 0.9056], ["O", "4e", 0.1633, 0.5774, 0.1618], ["O", "4e", 0.228, 0.5819, 0.6515], ["O", "4e", 0.3369, 0.2381, 0.6387], ["O", "4e", 0.4133, 0.0586, 0.3771], ["O", "4e", 0.4243, 0.0104, 0.8654]], "relaxed_in": "r²SCAN", "starting_structure": "a measured one from the Crystallography Open Database"}, "values": {"formation_energy_with_its_atom_put_in_its_element_eV": 4.44, "the_same_with_no_atom_moved_eV": 5.2, "element_as": "O₂ molecules", "change_of_net_moment_muB": 0.0}, "ground_state": {"method": "r²SCAN", "program": "dft", "energy_above_hull_meV_per_atom": 4, "magnetic_order": "none"}, "notes_on_the_results": {"notes": ["Of the sites that DFT relaxed, the cheapest is O4.", "Relaxing moves the nearest atoms: 2 Ga by 0.30 Å inwards on average. The only distance that shortens by 0.4 Å or more, to under 3.6 Å, is Ga–Ga, from 3.32 to 2.66 Å.", "The crystal's gap in r²SCAN is 3.70 eV, and the vacancy leaves 2.0 electrons in it, about 0.9 eV above the valence band.", "A learned potential (PET-OMat) gave DFT its first guesses, and found no other low minimum by pushing the atoms around this vacancy. From the undistorted crystal, DFT reached the same energy. Also relaxed: O7, at the same energy (its largest move is Ga's 0.26 Å, its shortest new contact is Ga–Ga at 2.58 Å and its highest filled level lies about 0.9 eV above the valence band); O6, 0.10 eV higher (its largest move is Ga's 0.26 Å and its highest filled level lies about 1.7 eV above the valence band); O2, 0.13 eV higher (its largest move is Ga's 0.21 Å and its highest filled level lies about 1.5 eV above the valence band); O5, 0.15 eV higher; O3, 0.21 eV higher; O1, 0.46 eV higher."]}, "run_times": {"this_property": ["The learned potential PET-OMat, relaxations of a supercell with a vacancy (99 atoms, 7 defect positions): 82 s on 16 vCPUs (Intel Xeon).", "r²SCAN relaxation in a fixed cell, 10 runs (9 k-points): from 76 s (100 atoms, 5 steps) to 1.9 min (99 atoms, 8 steps) on 16 vCPUs (AMD EPYC), summing to 15 min.", "r²SCAN single point, 31 runs: from 16 s (50 atoms, 24 k-points) to 1.8 min (99 atoms, 9 k-points, spin-polarised) on 16 vCPUs, summing to 39 min.", "Together these used 15 vCPU-hours.", "Its runs, timed or not, include those on the perfect crystal, but not any shared ones behind its element's energy."]}}